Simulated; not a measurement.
{"series": "Core levels of the products of the adsorption of HBr on GaN(10-10)", "what_changes": "how the surface is ended", "about": "These values are gathered from the members' own records, and the series may have further members that aren't given here. A pair of members is compared in the methods that have both. The methods disagree on it if two put it in opposite orders, each by more than any stated margin, and it's otherwise too close to tell if one is within that margin. Signs are counted likewise. A percentage is null where the mean size is within the margin. Agreement between methods doesn't show that they're right.", "quantities": [{"quantity": "Br 3d5/2 binding energy from the clean face's vacuum level, in eV", "methods_and_checks": ["Plane-wave PAW DFT in VASP 6.6.1, as the difference of total energies with and without a core hole, corrected on a surface for the hole's periodic images. Each functional takes the same structure, which r²SCAN+rVV10 in our DFT code relaxed, mostly from a learned potential's proposal. Each element's binding energies are tied to one measured line, so the functionals' agreement on their size shows little, and it's their changes between members that test them. The runs have a frozen core, and on our test molecules r²SCAN's 2p shifts of Al, Si, P and S were on average 6 to 7% larger than all-electron PySCF's, by up to 0.6 eV, and some metals' were off by as large a share or more. A small shift whose initial- and final-state parts nearly cancel can be off by a larger one. A member with unlike atoms of an element gives the sort that its note names. Unless the quantity names an element, that atom can be of another element from one member to the next, as the one that binds comes first. Outside metals each face has its own zero, its vacuum level, so a change of binding energy between faces includes that of their potentials, and spectra wouldn't show it as it stands. Members can differ in their site and coverage, and their own records have the known errors."], "members": [{"member": "bare GaN(10-10)", "note": "3d5/2 of Br, bonded to Ga of the surface; its sort is unchecked against measurements", "r²SCAN": 73.7, "HSE06": 73.66, "PBEsol": 73.76}, {"member": "GaN(10-10), with one NH₂ on each top Ga and one H on each top N", "note": "3d5/2 of Br (which has no bond to the surface); its sort is unchecked against measurements", "r²SCAN": 71.82, "HSE06": 71.82, "PBEsol": 71.95}], "agreement": {"margin": 0.1, "all methods": {"on_each_member's_sign": {"agree": 2, "disagree": 0}, "on_each_pair's_order": {"agree": 1, "disagree": 0}}, "HSE06 against r²SCAN": {"on_each_member's_sign": {"agree": 2, "disagree": 0}, "on_each_pair's_order": {"agree": 1, "disagree": 0}, "mean_difference": -0.02, "mean_absolute_difference_as_percent_of_the_mean_size": 0.0, "mean_absolute_difference_in_changes_between_members_as_percent_of_their_mean_size": 2.1}, "PBEsol against r²SCAN": {"on_each_member's_sign": {"agree": 2, "disagree": 0}, "on_each_pair's_order": {"agree": 1, "disagree": 0}, "mean_difference": 0.095, "mean_absolute_difference_as_percent_of_the_mean_size": 0.1, "mean_absolute_difference_in_changes_between_members_as_percent_of_their_mean_size": 3.7}}}, {"quantity": "shift from free HBr's Br bonded to H, in eV", "methods_and_checks": ["Plane-wave PAW DFT in VASP 6.6.1, as the difference of total energies with and without a core hole, corrected on a surface for the hole's periodic images. Each functional takes the same structure, which r²SCAN+rVV10 in our DFT code relaxed, mostly from a learned potential's proposal. Each element's binding energies are tied to one measured line, so the functionals' agreement on their size shows little, and it's their changes between members that test them. The runs have a frozen core, and on our test molecules r²SCAN's 2p shifts of Al, Si, P and S were on average 6 to 7% larger than all-electron PySCF's, by up to 0.6 eV, and some metals' were off by as large a share or more. A small shift whose initial- and final-state parts nearly cancel can be off by a larger one. A member with unlike atoms of an element gives the sort that its note names. Unless the quantity names an element, that atom can be of another element from one member to the next, as the one that binds comes first. Outside metals each face has its own zero, its vacuum level, so a change of binding energy between faces includes that of their potentials, and spectra wouldn't show it as it stands. Members can differ in their site and coverage, and their own records have the known errors."], "members": [{"member": "bare GaN(10-10)", "note": "3d5/2 of Br, bonded to Ga of the surface; counted from free HBr's Br bonded to H; its sort is unchecked against measurements", "r²SCAN": -3.66, "HSE06": -3.7, "PBEsol": -3.6}, {"member": "GaN(10-10), with one NH₂ on each top Ga and one H on each top N", "note": "3d5/2 of Br (which has no bond to the surface); counted from free HBr's Br bonded to H; its sort is unchecked against measurements", "r²SCAN": -5.54, "HSE06": -5.54, "PBEsol": -5.41}], "agreement": {"margin": 0.1, "all methods": {"on_each_member's_sign": {"agree": 2, "disagree": 0}, "on_each_pair's_order": {"agree": 1, "disagree": 0}}, "HSE06 against r²SCAN": {"on_each_member's_sign": {"agree": 2, "disagree": 0}, "on_each_pair's_order": {"agree": 1, "disagree": 0}, "mean_difference": -0.02, "mean_absolute_difference_as_percent_of_the_mean_size": 0.4, "mean_absolute_difference_in_changes_between_members_as_percent_of_their_mean_size": 2.1}, "PBEsol against r²SCAN": {"on_each_member's_sign": {"agree": 2, "disagree": 0}, "on_each_pair's_order": {"agree": 1, "disagree": 0}, "mean_difference": 0.095, "mean_absolute_difference_as_percent_of_the_mean_size": 2.1, "mean_absolute_difference_in_changes_between_members_as_percent_of_their_mean_size": 3.7}}}, {"quantity": "shift from the substrate's own line, of a surface atom that the species has changed, in eV", "methods_and_checks": ["Plane-wave PAW DFT in VASP 6.6.1, as the difference of total energies with and without a core hole, corrected on a surface for the hole's periodic images. Each functional takes the same structure, which r²SCAN+rVV10 in our DFT code relaxed, mostly from a learned potential's proposal. Each element's binding energies are tied to one measured line, so the functionals' agreement on their size shows little, and it's their changes between members that test them. The runs have a frozen core, and on our test molecules r²SCAN's 2p shifts of Al, Si, P and S were on average 6 to 7% larger than all-electron PySCF's, by up to 0.6 eV, and some metals' were off by as large a share or more. A small shift whose initial- and final-state parts nearly cancel can be off by a larger one. A member with unlike atoms of an element gives the sort that its note names. Unless the quantity names an element, that atom can be of another element from one member to the next, as the one that binds comes first. Outside metals each face has its own zero, its vacuum level, so a change of binding energy between faces includes that of their potentials, and spectra wouldn't show it as it stands. Members can differ in their site and coverage, and their own records have the known errors."], "members": [{"member": "bare GaN(10-10)", "note": "2p3/2 of surface Ga bonded to 3 N, and to Br of the species; its sort is unchecked against measurements", "r²SCAN": 0.59, "HSE06": 0.63, "PBEsol": 0.55}, {"member": "GaN(10-10), with one NH₂ on each top Ga and one H on each top N", "note": "1s of surface N bonded to 3 H and Ga; its sort is unchecked against measurements", "r²SCAN": 3.04, "HSE06": 3.03, "PBEsol": 2.77}], "agreement": {"margin": 0.1, "all methods": {"on_each_member's_sign": {"agree": 2, "disagree": 0}, "on_each_pair's_order": {"agree": 1, "disagree": 0}}, "HSE06 against r²SCAN": {"on_each_member's_sign": {"agree": 2, "disagree": 0}, "on_each_pair's_order": {"agree": 1, "disagree": 0}, "mean_difference": 0.015, "mean_absolute_difference_as_percent_of_the_mean_size": 1.4, "mean_absolute_difference_in_changes_between_members_as_percent_of_their_mean_size": 2.0}, "PBEsol against r²SCAN": {"on_each_member's_sign": {"agree": 2, "disagree": 0}, "on_each_pair's_order": {"agree": 1, "disagree": 0}, "mean_difference": -0.155, "mean_absolute_difference_as_percent_of_the_mean_size": 8.5, "mean_absolute_difference_in_changes_between_members_as_percent_of_their_mean_size": 9.4}}}]}